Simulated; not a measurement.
{"formula": "C2H4N8O2Zn", "space_group": "C2/c", "property": "large polarons", "method": {"name": "r²SCAN+rVV10, by Fröhlich's model and Feynman's solution of it, from the band masses, the Born charges and the vibrations at Γ, with the response to a field in r²SCAN", "program": "dft", "known_error": "In our tests on six simple semiconductors and halides, the electrons' coupling lay within 20% of the value that follows from measurements in five (listed by Devreese, arXiv:cond-mat/0004497) and was half of it in CuCl (whose measured phonon we took from memory), and holes, edges of d or f bands and compounds of Pb, Bi or Po weren't tested."}, "notes": ["Masses are in electron masses, at the polar phonons' energy from each band edge, and α is the Fröhlich coupling. The model leaves out short-range forces, which can trap a carrier whatever its α.", "Here k is in the reciprocal vectors of the cell that is given.", "The remaining notes are on the crystal's structure and ground state.", "The gap in r²SCAN+rVV10 is typically 20 to 30% too narrow, by our tests."], "caution": "Some of these results are doubtful; see the notes after them.", "structure": {"cell": {"a": 10.687, "b": 10.424, "c": 7.486, "beta": 127.69}, "sites": [["Zn", "4e", 0, 0.2138, 0.25], ["C", "8f", 0.0835, 0.4943, 0.3418], ["O", "8f", 0.005, 0.2211, 0.5284], ["N", "8f", 0.1638, 0.3842, 0.4025], ["N", "8f", 0.1755, 0.4093, 0.9759], ["N", "8f", 0.1834, 0.038, 0.8757], ["N", "8f", 0.1906, 0.0848, 0.42], ["H", "8f", 0.0458, 0.1504, 0.6367], ["H", "8f", 0.0771, 0.2686, 0.9779]], "relaxed_in": "r²SCAN+rVV10", "starting_structure": "a measured one from the Crystallography Open Database"}, "values": {"electron_frohlich_coupling": 6.31, "electron_polaron_binding_meV": null, "electron_polaron_mass_m_e": null, "hole_frohlich_coupling": null, "hole_polaron_binding_meV": null, "hole_polaron_mass_m_e": null, "mean_longitudinal_polar_phonon_meV": 43}, "ground_state": {"method": "r²SCAN+rVV10", "program": "dft", "energy_above_hull_meV_per_atom": 230, "magnetic_order": "none"}, "notes_on_the_results": {"notes": ["ε∞ is 2.84 and ε₀ is 5.24, and 1/ε∞ − 1/ε₀, as a mean over directions, is 0.161. The longitudinal polar modes that screen most lie between 18 and 93 meV. One mean stands for them only roughly.", "Electrons, at a point near k = (0, 0.42, 0): the conductivity mass is 3.8, and α uses ⟨√m⟩² = 4.2. Summed over the polar modes, α is 6.31, and with a mean phonon of 44 meV the length √(ħ/2mω) is 4.6 Å. The polaron is bound by 315 meV, and its mass is 52. By direction and band, the masses run from about 2.6 to 10 or more, so one mass stands for them only roughly. The polaron's binding and mass count as no value, since so strongly coupled a carrier may well trap itself and hop, which a large polaron's model doesn't describe.", "Holes, at the zone-boundary point k = (0.5, 0.5, 0): the conductivity mass is 13, and α uses ⟨√m⟩² = 21. Summed over the polar modes, α is 14.00, and with a mean phonon of 45 meV the length √(ħ/2mω) is 2.0 Å. The polaron is bound by 1060 meV, and its mass is 19000. With the band's anisotropy, the coupling is taken to add to the polaron's mass as α = 17.08 would in a round band. By direction and band, the masses run from about 8.4 to 170 or more, so one mass stands for them only roughly. The polaron's binding and mass are unsure, since so strongly coupled a carrier may well trap itself and hop, which a large polaron's model doesn't describe. None of these numbers for the holes counts as a value, since in r²SCAN+rVV10 another valley at a point near k = (0.43, 0.1, 0.06), or a flat stretch of the band, lies within 0.05 eV of their edge, and the model leaves that out."]}, "run_times": {"this_property": ["r²SCAN+rVV10 finite-difference Γ-point phonons with their ground state (34 atoms, 3×3×3 k-mesh): 3.5 min on 16 vCPUs (Intel Xeon).", "r²SCAN DFPT permittivity and Born charges with their ground state (34 atoms, 3×3×3 k-mesh, further k-points of its own for the field's response): 11 s on 16 vCPUs (AMD EPYC).", "r²SCAN+rVV10 single point with band energies, 4 runs (34 atoms, 3×3×3 k-mesh): from 4 s (bands at 15 k-points) to 29 s (bands at 196 k-points) on 16 vCPUs, summing to 49 s.", "Together these used 72 vCPU-minutes."]}}